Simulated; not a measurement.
{"formula": "BaZn9Al2", "space_group": "I4_1/amd", "property": "optical response and colour of a metal", "method": {"name": "r²SCAN", "program": "dft", "known_error": "In our tests on 21 metals, its reflectance near 633 nm missed the measured one by 4 percentage points in the median, but by 19 to 28 in copper, TiN and AuAl₂, and in an earlier test by 38 in VN."}, "notes": ["The spectrum is that of independent particles, without local fields or spin–orbit coupling. The free electrons' damping isn't calculated, but taken as 0.1 eV. The transitions between bands are smeared by 0.1 eV, and their lifetimes, which would smooth peaks and dips, are left out.", "A reflectance is a flat surface's at normal incidence, and the colour is that of its mirror reflection in daylight. They and ε are means over polarisations. The film is free-standing and has that mean ε, and the sunlight is AM1.5G. The sphere is far smaller than the wavelength, and a value for a range is a mean over photon energy.", "The lowest plasmon is taken as the first energy at which ε₁ rises through zero with an ε₂ under 2, or under 5 if that zero is sharp. The strongest peak of energy loss can lie far higher. Over 8 eV ε₁ often grazes zero, so the plasmon can be many eV wide, and another zero could have counted. Its energy hasn't been tested against measurement."], "structure": {"origin_choice": 2, "cell": {"a": 10.697, "c": 7.128}, "sites": [["Ba", "4a", 0, 0.75, 0.125], ["Zn", "4b", 0, 0.25, 0.375], ["Zn", "32i", 0.1239, 0.0431, 0.1804], ["Al", "8d", 0, 0, 0.5]], "relaxed_in": "r²SCAN", "starting_structure": "a calculated one from the Alexandria database"}, "values": {"unscreened_plasma_energy_of_free_electrons_eV": 4.28, "least_unscreened_plasma_energy_over_polarisations_eV": 3.86, "polarisation_of_plasmon_and_onset": "along c", "lowest_plasmon_eV": 11.72, "interband_onset_eV": null, "reflectance_percent": {"450 nm": 73, "550 nm": 73, "633 nm": 73, "650 nm": 73}, "permittivity_at_633_nm": {"ε1": -20, "ε2": 36}, "interband_ε2": {"0.5 eV": 111, "0.75 eV": 71, "1 eV": 60, "1.25 eV": 57, "1.5 eV": 53, "2 eV": 34, "3 eV": 15, "5 eV": 3.2}, "plasmonic_quality_−ε1/ε2_at_633_nm": 0.55, "colour_CIELAB": {"L*": 89, "a*": 0, "b*": 0, "C*": 0}, "sunlight_absorbed_by_an_opaque_piece_percent": 27, "daylight_through_a_10_nm_film_percent": 12, "width_of_hyperbolic_range_eV": 0.0, "absorption_of_a_small_sphere_in_water_um2_per_um3": {"400 to 700 nm": 8.5, "700 to 1350 nm": 2.5}, "mean_interband_ε2_from_800_to_2500_nm": 66}, "ground_state": {"method": "r²SCAN", "program": "dft", "energy_above_hull_meV_per_atom": 44, "magnetic_order": "none"}, "notes_on_the_results": {"notes": ["The free electrons' plasma energy is 4.28 eV (3.9 across c and 5.0 along c). The plasmon is given for light polarised along c, where the crystal conducts best. With the transitions between bands, the lowest plasmon lies at 11.72 eV, where that polarisation's ε₁ rises through zero and ε₂, with the free electrons' part, is 0.67.", "For light polarised along c, the ε₂ of the transitions between bands is already over 1 at 0.3 eV, the lowest energy that is looked at, so no onset is given. A clear window, in which it stays under 1 just above the plasmon, is looked for only where the plasmon lies under 5 eV.", "The absorption of a small sphere of it in water has no strong, clear peak between 0.5 and 5 eV, but rises to 92 μm² per μm³ by 5 eV. The sphere's plasmon needs ε₁ near −3.5 and a small ε₂."]}, "run_times": {"this_property": ["r²SCAN single point with independent-particle optics (24 atoms, 160 k-points, 80-point k-mesh for the optics, 257 bands, k·p interpolation between the k-points): 1.9 min on 16 vCPUs (Intel Xeon)."]}}